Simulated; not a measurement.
{"formula": "W3Al", "space_group": "Cmmm", "property": "plasma frequency and Fermi velocity", "method": {"name": "r²SCAN", "program": "The DFT code and BoltzTraP2 26.3.1", "known_error": "In our tests on 28 metals, its plasma frequencies missed the measured ones by 13% in the median and were mostly too high, most of all in the magnets Fe and FeSn, at 1.7 and 2.6 times the measured."}, "notes": ["BoltzTraP2 interpolated the bands from 556 irreducible k-points. The sums over the Fermi surface are at 300 K, without spin–orbit coupling. The plasma frequency is Drude's, unscreened. All electrons are taken to have one mean free path λ, which isn't calculated. Correlations that make electrons heavier are left out."], "caution": "The crystal's structure or ground state is in some doubt; see the notes after the results.", "structure": {"cell": {"a": 3.194, "b": 4.468, "c": 8.738}, "sites": [["W", "2a", 0, 0, 0], ["W", "4l", 0, 0.5, 0.2532], ["Al", "2d", 0, 0, 0.5]], "relaxed_in": "r²SCAN", "starting_structure": "a calculated one from the Alexandria database"}, "values": {"plasma_frequency_eV": 5.36, "rms_fermi_velocity_1e5_m_per_s": 6.56, "resistivity_times_mean_free_path_1e-16_ohm_m2": 11.8, "lowest_plasma_frequency_eV": 4.5, "highest_plasma_frequency_eV": 5.95, "resistivity_times_mean_free_path_along_best_axis_1e-16_ohm_m2": 10.0, "resistivity_times_mean_free_path_along_worst_axis_1e-16_ohm_m2": 16.4}, "ground_state": {"method": "r²SCAN", "program": "dft", "energy_above_hull_meV_per_atom": 83, "magnetic_order": "none"}, "notes_on_the_results": {"notes": ["The plasma frequency is 5.95 eV along b, 5.53 along a and 4.50 along c, with a root mean square of 5.36. On their own k-mesh, these sums have 0.40 states per eV and atom at the Fermi level.", "The resistivity times λ is 10.0 × 10⁻¹⁶ Ω m² along b, 10.7 along a and 16.4 along c, with a harmonic mean of 11.8.", "The remaining notes are on the crystal's structure and ground state.", "The crystal lies 83 meV per atom above another structure of this formula, one built by analogy with a form of Mo₃Al, in space group Pm-3n."]}, "run_times": {"this_property": ["r²SCAN single point with band energies, 3 runs (4 atoms, 784 k-points): from 13 s (bands at 232 k-points) to 17 s (bands at 556 k-points) on 4 vCPUs (Intel Xeon), summing to 44 s.", "BoltzTraP2, band interpolation and Boltzmann transport, 2 runs (4 atoms, 5 bands): 14 s (556 irreducible k-points) and 15 s (232 irreducible k-points) on 4 vCPUs (AMD EPYC).", "Together these used 4.9 vCPU-minutes."]}}